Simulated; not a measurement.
{"formula": "BaCoSi2", "space_group": "R-3m", "property": "relaxed structure and formation energy", "method": {"name": "r²SCAN", "program": "dft", "known_error": "On magnetic metals in our tests, it missed measured formation enthalpies by 0.08 eV per atom and volumes by 2% on average. Its competing phases and elements may have used any of our builds. Put on one zero, their energies agreed within 0.13 meV per atom in nine of ten, but about one magnetic run in fifty ended in another state."}, "notes": ["A learned potential took the relaxation's first steps, and DFT finished it. No distortion of lower symmetry was looked for, except any that an order of spins or orbitals brings, so the crystal may be unstable against one.", "The hull is built from a list of measured and predicted phases of these elements, in the same method. Most of those were relaxed by a learned potential and then loosely by DFT, which in a few left the potential's cell as it was.", "In our tests the cohesive energies of 22 transition metals missed by 0.4 eV per atom on average, and a compound carries its elements' errors in proportion.", "The states at the Fermi level are averaged over about 0.1 eV.", "The formation energy is relative to bcc Ba, ferromagnetic fcc Co (lower in r²SCAN than its usual form) and diamond Si.", "r²SCAN puts the magnetic metals Cr, Fe and Co too low in energy beside many of their compounds, so one that has been made can seem unstable, most of all where that element is among its competing phases. In our tests, the formation energies of CoSb, Co₂P, Zr₂Co, HfCo₂, FeGe, FeSi and Cr₃Si lay about 0.1 to 0.2 eV per atom above measured ones, but those of Pt's alloys with Cr or Fe (CrPt₃, FePt, FePt₃ and Fe₃Pt) lay about as far below.", "r²SCAN can give a metal moments that are too large, or that the real one lacks, and can choose the wrong order."], "structure": {"cell": {"a": 3.933, "c": 18.134}, "sites": [["Ba", "3a", 0, 0, 0], ["Co", "3b", 0, 0, 0.5], ["Si", "6c", 0, 0, 0.1974]], "relaxed_in": "r²SCAN", "before_relaxation": {"source": "a calculated one from the Alexandria database", "space_group": "R-3m", "cell": {"a": 3.955, "c": 18.129}, "sites": [["Ba", "3a", 0, 0, 0], ["Co", "3b", 0, 0, 0.5], ["Si", "6c", 0, 0, 0.198]]}}, "values": {"formation_energy_eV_per_atom": -0.417, "energy_above_hull_meV_per_atom": 88, "cohesive_energy_eV_per_atom": 4.44, "band_gap_eV": 0.0, "states_at_fermi_level_per_eV_per_atom": 0.41, "unenhanced_sommerfeld_coefficient_mJ_per_K2_per_mol_of_atoms": 0.96, "density_g_per_cm3": 5.18, "volume_Å3_per_atom": 20.25, "magnetic_order": "antiferromagnetic", "kind_of_order_is_decided_in_this_method": true, "net_moment_μB_per_formula_unit": 0.0, "dimensions_of_bonding": 3, "is_polar": false, "nearest_neighbours_Å": {"Co–Si": 2.34, "Ba–Si": 3.35}, "neighbours": {"Ba": "8 Si (6 at 3.35 and 2 at 3.58 Å), 6 Co at 3.78 Å and 6 Ba at 3.93 Å", "Co": "6 Si at 2.34 Å and 6 Ba at 3.78 Å", "Si": "3 Co at 2.34 Å, 3 Si at 2.53 Å and 4 Ba (3 at 3.35 and 1 at 3.58 Å)"}, "shortest_distances_of_other_pairs_Å": {"Co–Co": 3.93}, "lowest_mixture_of_other_formulas": [{"formula": "BaSi", "space_group": "Cmcm", "share_of_atoms": 0.5, "formation_energy_eV_per_atom": -0.531, "structure_is_from": "the Materials Project"}, {"formula": "CoSi", "space_group": "P2_13", "share_of_atoms": 0.5, "formation_energy_eV_per_atom": -0.479, "structure_is_from": "the Materials Project"}], "energy_above_that_mixture_meV_per_atom": 88}, "notes_on_the_results": {"notes": ["Another structure of this formula, one from Alexandria in space group Pmmn, lies 44 meV per atom below the crystal. That structure has a formation energy of −0.461 eV per atom and 20.2 Å³ per atom, and is listed with 8 atoms in its primitive cell. On its own mesh of k-points, that structure's gap is zero in r²SCAN."]}, "run_times": {"relaxation_and_ground_state": ["The learned potential PET-OMat, first guess at the structure, which DFT may not use (4 atoms): 8 s on 4 vCPUs (AMD EPYC).", "r²SCAN single point, 7 runs: from 9 s (4 atoms, 108 k-points, spin-polarised) to 35 s (8 atoms, 196 k-points, spin-polarised, light settings) on 4 vCPUs (Intel Xeon), summing to 2.2 min.", "r²SCAN single point, 3 runs (spin-polarised): from 13 s (8 atoms, 675 k-points) to 24 s (16 atoms, 128 k-points, light settings) on 16 vCPUs (Intel Xeon), summing to 54 s.", "r²SCAN relaxation (4 atoms, 500 k-points, spin-polarised, 5 steps): 39 s on 4 vCPUs (Intel Xeon).", "r²SCAN relaxation (4 atoms, 2,916 k-points, spin-polarised, 4 steps): 25 s on 16 vCPUs (Intel Xeon).", "r²SCAN single point with band energies (8 atoms, 675 k-points, bands at 160 k-points, spin-polarised): 25 s on 16 vCPUs (Intel Xeon).", "Together these used 40 vCPU-minutes."]}}